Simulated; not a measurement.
{"formula": "Ag3SnCl2F6", "space_group": "C2/m", "property": "a calculation that gave no result", "of": {"calculation": "the phonons' Boltzmann equation", "settings": {"functional": "r2SCAN", "temperature": 300, "grain": 100}}, "method": {"name": "the phonons' Boltzmann equation, for the crystal as relaxed in r²SCAN", "program": "dft"}, "notes": ["The remaining notes are on the crystal's structure and ground state.", "Without a U, r²SCAN can turn an insulating oxide or halide with moments into a metal.", "r²SCAN can give a metal moments that are too large, or that the real one lacks, and can choose the wrong order."], "caution": "The crystal's structure or ground state is in some doubt; see the notes after the results.", "structure": {"cell": {"a": 12.847, "b": 6.675, "c": 4.773, "beta": 88.22}, "sites": [["Ag", "2a", 0, 0, 0], ["Ag", "4f", 0.25, 0.25, 0.5], ["Sn", "2d", 0, 0.5, 0.5], ["Cl", "4i", 0.1794, 0, 0.1734], ["F", "4i", 0.3688, 0, 0.7253], ["F", "8j", 0.0636, 0.2856, 0.7269]], "relaxed_in": "r²SCAN", "starting_structure": "a calculated one from the Alexandria database"}, "ground_state": {"method": "r²SCAN", "program": "dft", "energy_above_hull_meV_per_atom": 0, "magnetic_order": "antiferromagnetic", "kind_of_order_is_decided_in_this_method": false}, "notes_on_the_results": {"notes": ["The conductivity isn't settled, since in 1 of the first 2 pairs of displaced supercells the electrons settled with other magnetic moments than the crystal's at rest. The supercells have other k-points and another smearing than the ground state, which can change a metal's moments too.", "The remaining notes are on the crystal's structure and ground state.", "The magnetic order is undecided, since the lowest states are too close to rank with confidence.", "The ground state's Fermi level lies about 0.4 eV below a gap of about 2.2 eV, with 2 holes between them for every 24 atoms."]}, "run_times": {"this_calculation": ["Drawing of randomly displaced supercells: 3 s on 4 vCPUs (AMD EPYC).", "r²SCAN single point, 4 runs (spin-polarised): from 49 s (72 atoms, 18 k-points) to 5.5 min (120 atoms, 9 k-points) on 16 vCPUs, summing to 12 min.", "Together these used 3.2 vCPU-hours."]}}